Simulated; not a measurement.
{"material": "AlN with Li on 8.33% of the cation sites and Si on 16.7% of the cation sites, stress-free", "series": ["AlN with 4 Li on cation sites and 8 X on cation sites, in a cell of 48 formula units, stress-free: the element X changes", "AlN with n Li on cation sites and 2n Si on cation sites, in a cell of 48 formula units, stress-free: the number n changes"], "method": "Plane-wave PAW DFT in our DFT code, with static nuclei, in a neutral periodic cell of 48 formula units, Al36Si8Li4N48. Structures were searched with the learned potential PET-MAD, which also proposed the steps, and relaxed on r²SCAN+rVV10's forces at the k-point (¼, ¼, ¼). Values in r²SCAN, PBEsol and LDA are each relaxed again in that functional, on its own lattice, and HSE06's are single points on the r²SCAN+rVV10 structures. Energies, gaps and charges are taken on four k-points that include Γ, after a search for lower electronic states, which also tries spin in the main method, and in the others if the gap is narrow. A gap is between the last filled and the first empty level there, a defect's included. The smooth cutoff is centred at 570 eV, or 510 eV in HSE06. The cell's size and c/a are free, and it keeps its hexagonal shape. The cations are in one fixed quasi-random arrangement. Coordinations are Hoppe's effective ones, with their weighted bond lengths. The dopants' and vacancies' sites aren't searched again in the reversed state, so it can differ in energy. Uniform reversal is a climbing elastic band on which the columns of atoms along c are held in step. The atoms are otherwise free. A barrier is its top over the starting state. That top wasn't tested for a second unstable direction, so a lower way may lie beside it. The polarisation is half the charge that a reversal moves along c, by Berry phases. Those phases, and the images' and the reversed state's energies, are at (¼, ¼, ¼). The steepest slope is the field along c at which the band's own path would run downhill throughout. Nothing is relaxed in a field, so it only estimates the intrinsic coercive field. Real films switch by nuclei and moving walls, at lower fields. The free path holds no atoms, and its barrier depends on the cell's size. It was searched with PET-MAD, on which its way between the saddles rests. The other methods have only the saddle that is highest in the main one.", "known_errors": ["The checks against measurements give mean differences, for r²SCAN+rVV10 unless another method is named. Our marks were set beforehand. A value's is in brackets, and changes between compositions or stresses have to be within 50% of their size, with 80% going the right way.", "The polarisation, against the remanent one of AlScN, AlBN, AlYN, AlGdN, GaScN and ZnMgO films: 7% off on 15 values (mark 10%); the changes are 37% off; 6 of 6 go the right way. This met our marks.", "The steepest slope of a uniform reversal's energy against its polarisation, in stress-free cells, against alloy films' coercive fields: 4.0 times as large on 9 values (mark 50%). This missed our marks. In clamped AlScN it's 6 times. Films switch by nuclei and moving walls.", "That slope's relative changes, against those of coercive fields: the changes are 39% off; 12 of 14 go the right way. This met our marks.", "Barriers have no measured values. Other dopants weren't checked, nor the effects of vacancies.", "VASP's r²SCAN+rVV10 differs by 1% on 6 barriers (of 228 meV per formula unit on average).", "In undoped crystals, on 24 barriers (of 409 meV per formula unit on average), the differences from the RPA are 3% for r²SCAN+rVV10, 4% for r²SCAN, 8% for PBEsol, 4% for LDA and 2% for HSE06.", "The free path is searched twice, the second time harder, and the lower sound one is kept. ", "Our DFT code warns that the Berry phases' mesh is coarse, but 2×2×4 k-points changed 7 polarisations by 0.2% at most.", "Another quasi-random arrangement of the dopants changed 12 uniform barriers by 4% on average, and 19 meV per formula unit at most."], "starting_state": {"r²SCAN+rVV10": {"a_A": 3.082, "c_A": 4.947, "c_over_a": 1.605, "mean_u": 0.3803, "least_and_most_buckling_of_a_column_A": [0.42, 0.74], "volume_per_cation_site_A3": 20.35, "by_element": {"Al": {"coordination": 3.9, "bond_A": 1.879, "bader_charge_e": 2.5}, "Si": {"coordination": 3.9, "bond_A": 1.767, "bader_charge_e": 3.15}, "Li": {"coordination": 3.9, "bond_A": 1.993, "bader_charge_e": 0.87}, "N": {"coordination": 3.8, "bond_A": 1.86, "bader_charge_e": -2.47}}}, "gap_eV": {"r²SCAN+rVV10": 3.03, "HSE06": 3.82}}, "uniform_reversal": {"by the layered hexagonal structure": {"motion": "Each buckled layer flattens, and buckles the other way.", "barrier_meV_per_formula_unit": {"r²SCAN+rVV10": 258.9, "r²SCAN": 268.7, "PBEsol": 219.0, "LDA": 215.8, "HSE06": 255.6}, "polarisation_uC_per_cm2": {"r²SCAN+rVV10": 139.6, "r²SCAN": 139.3, "PBEsol": 138.5, "LDA": 140.7}, "steepest_slope_as_a_field_there_and_back_MV_per_cm": {"r²SCAN+rVV10": [35.3, 34.0], "r²SCAN": [36.3, 35.5], "PBEsol": [30.5, 29.6], "LDA": [30.7, 29.9]}, "reversed_state's_energy_meV_per_formula_unit": {"r²SCAN+rVV10": -2.9, "r²SCAN": -2.9, "PBEsol": -2.8, "LDA": -2.9}, "r²SCAN+rVV10": {"anions'_mean_travel_against_the_cations_A": 1.184, "effective_charge_of_an_anion_over_that_travel_e": -2.99, "images": {"charge_switched_uC_per_cm2": [0.0, 7.5, 18.7, 36.1, 61.2, 92.3, 124.6, 161.0, 206.2, 237.7, 259.8, 271.5, 279.1], "energy_meV_per_formula_unit": [0.0, 18.4, 67.1, 140.6, 213.5, 252.8, 258.5, 259.1, 230.1, 152.5, 64.5, 15.1, -2.9], "largest_force_left_eV_per_A": 0.07}}, "top": {"r²SCAN+rVV10": {"a_A": 3.266, "c_A": 4.128, "c_over_a": 1.264, "mean_u": 0.5171, "least_and_most_buckling_of_a_column_A": [-0.09, -0.05], "volume_per_cation_site_A3": 19.07, "by_element": {"Al": {"coordination": 4.5, "bond_A": 1.929, "bader_charge_e": 2.53}, "Si": {"coordination": 4.2, "bond_A": 1.813, "bader_charge_e": 3.15}, "Li": {"coordination": 4.7, "bond_A": 2.024, "bader_charge_e": 0.87}, "N": {"coordination": 4.4, "bond_A": 1.91, "bader_charge_e": -2.49}}}, "gap_eV": {"r²SCAN+rVV10": 3.03, "HSE06": 3.8}}}}, "lowest_free_path_found": {"search": "PET-MAD relaxed 10 paths, towards 1 reversed state. The one that was kept, by its r²SCAN+rVV10 top, began as the route by the layered hexagonal structure, taken by single columns. It has 20 high summits in PET-MAD, of which r²SCAN+rVV10 refined 1.", "barrier_meV_per_formula_unit": {"r²SCAN+rVV10": 92.2, "r²SCAN": 89.0, "PBEsol": 89.0, "LDA": 92.3, "HSE06": 89.5}, "r²SCAN+rVV10": {"barrier_eV_per_cell": 4.43, "barrier_over_the_lowest_uniform_one": 0.36, "columns_at_the_top": {"under a fifth of the way": 9, "on their way": 1, "over four fifths of the way": 14}}, "top": {"r²SCAN+rVV10": {"a_A": 3.093, "c_A": 5.004, "c_over_a": 1.618, "mean_u": 0.5272, "least_and_most_buckling_of_a_column_A": [-0.76, 0.75], "volume_per_cation_site_A3": 20.73, "by_element": {"Al": {"coordination": 3.8, "bond_A": 1.874, "bader_charge_e": 2.5}, "Si": {"coordination": 3.8, "bond_A": 1.762, "bader_charge_e": 3.14}, "Li": {"coordination": 3.7, "bond_A": 1.981, "bader_charge_e": 0.87}, "N": {"coordination": 3.7, "bond_A": 1.856, "bader_charge_e": -2.47}}}, "gap_eV": {"r²SCAN+rVV10": 2.87, "HSE06": 3.67}}}, "changes": {"from": "AlN, stress-free", "the barrier to uniform reversal by the layered hexagonal structure, in meV per formula unit": {"r²SCAN+rVV10": 32.7, "r²SCAN": 33.9, "PBEsol": 24.5, "LDA": 21.7, "HSE06": 32.0, "methods_agree_on_the_sign": "yes"}, "the barrier on the lowest free path found, in meV per formula unit": {"r²SCAN+rVV10": -2.8, "r²SCAN": -2.4, "PBEsol": -3.5, "LDA": -3.7, "HSE06": -2.5, "methods_agree_on_the_sign": "yes"}, "the polarisation that reverses by the layered hexagonal structure, in μC/cm²": {"r²SCAN+rVV10": 4.6, "r²SCAN": 4.6, "PBEsol": 4.7, "LDA": 4.7, "methods_agree_on_the_sign": "yes"}}, "r²SCAN+rVV10_structure_at_the_top_by_the_layered_hexagonal_structure": {"cell_A": [[9.798, 0.0, 0.0], [0.0, 11.314, 0.0], [0.0, 0.0, 8.257]], "fractional_positions": {"Al": "0.9996 0.0018 0.9665; 0.1683 0.2502 0.9524; 0.0039 0.1670 0.2174; 0.1672 0.4127 0.2144; 0.0008 0.9978 0.4645; 0.1694 0.2492 0.4783; 0.0000 0.1657 0.7141; 0.1720 0.4181 0.7182; 0.0026 0.5011 0.9616; 0.9994 0.6711 0.2167; 0.1717 0.9181 0.2125; 0.0026 0.5035 0.4709; 0.1772 0.7450 0.4593; 0.9983 0.6724 0.7158; 0.1656 0.9129 0.7200; 0.3319 0.1648 0.2233; 0.5011 0.4092 0.2187; 0.4941 0.2471 0.4755; 0.3330 0.5026 0.9761; 0.4958 0.7408 0.9811; 0.4941 0.9196 0.2172; 0.4974 0.7424 0.4486; 0.5017 0.9121 0.7150; 0.8357 0.2504 0.9635; 0.6651 0.1709 0.2227; 0.6636 0.0011 0.4628; 0.8357 0.2509 0.4684; 0.6690 0.1693 0.7093; 0.8317 0.4173 0.7155; 0.6665 0.4979 0.9750; 0.8257 0.7457 0.9781; 0.8317 0.9167 0.2164; 0.6667 0.5034 0.4572; 0.8270 0.7472 0.4527; 0.6614 0.6690 0.7224; 0.8310 0.9140 0.7159", "Si": "0.1745 0.7396 0.9698; 0.3377 0.0083 0.9425; 0.4974 0.2476 0.9557; 0.3339 0.0034 0.4856; 0.5001 0.4164 0.7142; 0.3336 0.5042 0.4550; 0.6617 0.0054 0.9671; 0.8343 0.4151 0.2161", "Li": "0.3310 0.1714 0.7106; 0.3346 0.6678 0.2140; 0.3378 0.6660 0.7196; 0.6642 0.6676 0.2100", "N": "0.0007 0.0001 0.2218; 0.1673 0.2486 0.2283; 0.9986 0.1651 0.4723; 0.1759 0.4231 0.4741; 0.9985 0.9990 0.7262; 0.1566 0.2546 0.7200; 0.0003 0.1671 0.9760; 0.1664 0.4161 0.9750; 0.9913 0.4938 0.2269; 0.1584 0.7577 0.2067; 0.0029 0.6700 0.4711; 0.1778 0.9193 0.4769; 0.9986 0.5017 0.7220; 0.1565 0.7548 0.7429; 0.0072 0.6665 0.9774; 0.1827 0.9274 0.9711; 0.3315 0.0031 0.2291; 0.4989 0.2461 0.2218; 0.3336 0.1588 0.4692; 0.4922 0.4178 0.4782; 0.3338 0.9956 0.7195; 0.5107 0.2602 0.7284; 0.3423 0.1647 0.9765; 0.5001 0.4027 0.9725; 0.3366 0.4851 0.2280; 0.5012 0.7628 0.2158; 0.3334 0.6547 0.4719; 0.4919 0.9261 0.4752; 0.3454 0.4826 0.7239; 0.5068 0.7571 0.7333; 0.3250 0.6638 0.9741; 0.4972 0.9399 0.9724; 0.6660 0.0062 0.2153; 0.8347 0.2566 0.2226; 0.6664 0.1687 0.4730; 0.8351 0.4164 0.4701; 0.6658 0.0054 0.7335; 0.8332 0.2503 0.7255; 0.6581 0.1670 0.9750; 0.8363 0.4155 0.9798; 0.6742 0.4791 0.2236; 0.8392 0.7553 0.2174; 0.6659 0.6636 0.4851; 0.8288 0.9181 0.4738; 0.6581 0.4889 0.7257; 0.8332 0.7510 0.7317; 0.6653 0.6580 0.9634; 0.8192 0.9268 0.9742"}}, "run_times": ["one route's r²SCAN+rVV10 relaxations and elastic bands in our DFT code, with starts and steps from PET-MAD (96 atoms): 753 s on 8 vCPUs (AMD EPYC 9755).", "a search for paths with PET-MAD, and its r²SCAN+rVV10 saddles in our DFT code, 2 runs (96 atoms): 3,270 to 7,229 s each on 16 vCPUs (AMD EPYC 9755).", "r²SCAN+rVV10 single points in our DFT code, with a search for lower electronic states and Bader charges (96 atoms): 480 s on 8 vCPUs (AMD EPYC 9755).", "the phases, bands and saddle relaxed again in r²SCAN, in our DFT code, with steps from PET-MAD (96 atoms): 537 s on 8 vCPUs (AMD EPYC 9755).", "r²SCAN single points in our DFT code, with a search for lower electronic states (96 atoms): 113 s on 8 vCPUs (AMD EPYC 9755).", "the phases, bands and saddle relaxed again in PBEsol, in our DFT code, with steps from PET-MAD (96 atoms): 461 s on 8 vCPUs (AMD EPYC 9755).", "PBEsol single points in our DFT code, with a search for lower electronic states (96 atoms): 83 s on 8 vCPUs (AMD EPYC 9755).", "the phases, bands and saddle relaxed again in LDA, in our DFT code, with steps from PET-MAD (96 atoms): 390 s on 8 vCPUs (AMD EPYC 9755).", "LDA single points in our DFT code, with a search for lower electronic states (96 atoms): 58 s on 8 vCPUs (AMD EPYC 9755).", "HSE06 single points in our DFT code, with a search for lower electronic states (96 atoms): 41 s on one H100.", "r²SCAN+rVV10 single points in our DFT code, with a search for lower electronic states and Berry phases (96 atoms): 144 s on 8 vCPUs (AMD EPYC 9755).", "r²SCAN single points in our DFT code, with a search for lower electronic states and Berry phases (96 atoms): 153 s on 8 vCPUs (AMD EPYC 9755).", "PBEsol single points in our DFT code, with a search for lower electronic states and Berry phases (96 atoms): 89 s on 8 vCPUs (AMD EPYC 9755).", "LDA single points in our DFT code, with a search for lower electronic states and Berry phases (96 atoms): 97 s on 8 vCPUs (AMD EPYC 9755)."]}